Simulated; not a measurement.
{"fragment": "HCN", "formula": "CHN", "covered_by": "Si*, 6 in the cell, or 3.9 a nm²", "face": "NbSi₂(10-12)", "about": "Part of a network of reactions for the thermal atomic layer deposition of NbSi2 on itself. The slab was cut from the crystal at rev-vdW-DF2's lattice (a = 4.810, c = 6.607 Å), and is 7.6 Å thick, with its lowest 52% of atoms held and Si outermost. In rev-vdW-DF2 it had the lowest surface energy, by only 1 to 3%, of 24 endings of 6 low-index faces that aren't polar, each in its smallest cell, at chemical potentials midway between those of the film's equilibria with its two neighbouring solids. In rev-vdW-DF2's tests of this slab with Cl, CO and an adatom, a finer k-mesh than the energies' moved an energy of adsorption by up to 0.006 eV (0.5%), a wider cell (where the site was the same) by 0.01 eV (1.0%), and more held layers by 0.03 eV (2.5%), where the percentages are of those energies' mean size.", "method": "Plane-wave PAW DFT in our DFT code. rev-vdW-DF2 made the structures and vibrations, from starts that learned potentials proposed, and r²SCAN+rVV10, optB88-vdW and RPBE are single points on those structures. optB88-vdW is close kin to rev-vdW-DF2, so their agreement shows little. RPBE has no dispersion, so it binds large fragments too weakly, to the slab and to each other. A star marks what is adsorbed. Energies are electronic, with no zero-point energy unless they say so. PET-MAD ran with D3 dispersion. The slab is Nb27Si60, with its lowest 45 atoms held, in a cell of 1.53 nm² by 25 Å, with a dipole correction. Its k-mesh is 2×2 shifted for structures and 3×3 shifted for energies, which are extrapolated from a Gaussian smearing of 0.2 eV. Each energy had a search for lower electronic states. rev-vdW-DF2's also tested for a magnet, and the other methods have spin only where it found one. In a bond or a structure the slab's atoms are marked (s) and the layer's (l), and z is from the slab's highest atom under the layer alone. Atoms count as bonded within 1.22 times the sum of their covalent radii plus 0.1 Å, and hollows of different stacking aren't told apart. Wavenumbers are with the slab held still, so by the reduced mass the stretch of a bond to one of its atoms is too low, by up to about half where that atom is much the lighter. The layer is held still too, so the stretch of a heavy atom's bond to one of its light atoms can be several times too low. The layer serves as the surface. Its atoms stay near their places in the lowest arrangement found in which all touch the slab, and none of the slab's moves by over about 1.8 Å. Each energy is taken against that layer alone. Whatever the equation names is added to the whole layer. Whether such a layer would form, or last at a process's temperature, isn't tested here.", "the_layer_alone_in_rev-vdW-DF2": {"copies_by_their_bonds": {"Si to 3 Nb and 3 Si": 3, "Si to 2 Nb and 1 Si": 1, "Si to 1 Nb and 2 Si": 1, "Si to 2 Nb and 2 Si": 1}, "contacts_of_bonding_length_between_copies": {"Si–Si": 3}, "it_rebuilds_the_face": "It moves atoms of the slab by up to about 1.4 Å."}, "known_errors": ["Against 9 binding energies of H, O and small molecules on Ru, Rh and Ir, derived from measurements, the mean absolute error was 0.33 eV (29% of the mean size) in rev-vdW-DF2, 0.49 (43%) in r²SCAN+rVV10, 0.33 (29%) in optB88-vdW and 0.29 (25%) in RPBE. In rev-vdW-DF2, all of them were too strong. RPBE's error is mostly that of NH₃ and two alkanes, which it binds too weakly or not at all. In rev-vdW-DF2, 7 differences between them of over 0.2 eV (0.61 on average) were 25% off, and 100% had the right sign. So rev-vdW-DF2 missed our pass mark (0.2 eV and 25%, with differences under 50% off and 85% right in sign). Trends between faces are barely tested. No measured case had a halogen, a precursor or a large ligand, or was on Mo or a compound.", "That check is of clean faces. Among spectators only two values were checked, water's binding among O on Ru and CO's barrier to burning among O on Rh (with 0.44 of a layer, against the measured 0.5), and the mean absolute error was 0.18 eV (20% of the mean size) in rev-vdW-DF2, 0.33 (37%) in r²SCAN+rVV10, 0.18 (21%) in optB88-vdW and 0.27 (30%) in RPBE. These are too few for a pass.", "A lower arrangement may exist. A fragment that is no step's reactant has seldom had such a start.", "Of 161 random states and tops on covered faces, a search twice as long from another seed found one lower by over 0.1 eV for 29 (18%), by 1.12 eV at most, and only a higher one for 25. It found one for 1 of the 2 that had none.", "In 14 random cases with no spin in the narrower cells, VASP's r²SCAN+rVV10 gave the saddles' heights over their two ends within 0.008 eV of this program's on average (1.0% of their mean size), and 0.04 eV at worst."], "search": "The learned potential PET-MAD relaxed 40 starts, and then 16 changes to the lowest. Another learned potential relaxed the lowest again, with more starts. DFT relaxed 5 of the proposed structures.", "reaction": "HCN(g) → HCN*", "its_energy_eV": {"covered": {"rev-vdW-DF2": -1.59, "r²SCAN+rVV10": -1.69, "optB88-vdW": -1.6, "RPBE": -0.67, "range": "1.02 eV, 74% of their mean size (0.10 eV without RPBE)", "signs": "agree"}, "clean": {"rev-vdW-DF2": -2.18, "r²SCAN+rVV10": -2.31, "optB88-vdW": -2.12, "RPBE": -1.36}}, "rise_from_the_clean_face_eV": {"rev-vdW-DF2": 0.59, "r²SCAN+rVV10": 0.61, "optB88-vdW": 0.52, "RPBE": 0.69, "range": "0.17 eV, 28% of their mean size (0.09 eV without RPBE)", "signs": "agree"}, "in_rev-vdW-DF2": {"bonded": "C to 2 Si; N to 1 Nb and 2 Si", "bonded_on_the_clean_face": "C to 1 Nb and 1 Si; N to 1 Nb and 2 Si", "bonds_to_the_slab_Å": {"C1–Si(s)": [1.93, 1.96], "N3–Si(s)": [1.81], "N3–Si(l)": [1.87], "N3–Nb(s)": [2.25]}, "own_bonds_Å": {"C1–H2": 1.11, "C1–N3": 1.51}, "bader_charge_e": -2.69, "bader_charges_e": {"C1": -0.95, "H2": 0.04, "N3": -1.78}, "work_function_eV": {"the_layer_alone": 4.78, "with_it": 4.58}, "wavenumbers_cm-1": "351 425 506 553 653 881 917 1168 2901", "structure_Å": "C1 0.00 0.00 0.52; H2 -0.26 -0.10 1.59; N3 1.25 -0.75 0.14; Si(s) -1.30 -0.82 -0.69; Si(s) 0.06 1.79 -0.19; Nb(s) 1.75 0.19 -1.84; Si(s) 0.72 -2.39 -0.41; Si(l) 3.00 -0.63 0.80"}, "run_times": ["a search for a fragment's layers with the learned potential PET-MAD (120 atoms): 4,608 s on 16 vCPUs (AMD EPYC).", "anneals by molecular dynamics, and relaxations with a learned potential, and not DFT (93 atoms): 89 s on one shared H100.", "relaxations with a learned potential, and not DFT, 2 runs (93 to 96 atoms): 1 to 15 s each on one shared H100.", "rev-vdW-DF2 relaxation of a slab in our DFT code, 10 runs (93 to 96 atoms): 47 to 280 s each on 16 vCPUs (AMD EPYC, Intel Xeon).", "rev-vdW-DF2 single point on a slab in our DFT code, with a search for lower electronic states, 3 runs (93 to 96 atoms): 24 to 323 s each on 16 vCPUs (AMD EPYC).", "a search for a fragment's poses with the learned potential PET-MAD (96 atoms): 199 s on 16 vCPUs (AMD EPYC).", "r²SCAN+rVV10 single point on a slab in our DFT code, with a search for lower electronic states, 2 runs (93 to 96 atoms): 150 to 282 s each on 16 vCPUs (AMD EPYC, Intel Xeon).", "optB88-vdW single point on a slab in our DFT code, with a search for lower electronic states, 2 runs (93 to 96 atoms): 45 to 53 s each on 16 vCPUs (AMD EPYC).", "RPBE single point on a slab in our DFT code, with a search for lower electronic states, 2 runs (93 to 96 atoms): 32 to 39 s each on 16 vCPUs (AMD EPYC).", "rev-vdW-DF2 force constants of an adsorbate by finite differences in our DFT code (96 atoms): 759 s on 16 vCPUs (Intel Xeon)."]}